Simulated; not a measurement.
{"series": "Knocking atoms off Si(111), with one H on each top Si atom, then modified (added HF: 3 in the cell, or 2.6 per nm²), along the normal", "what_changes": "the kicked atoms", "about": "These values are gathered from the members' own records, and the series may have further members that aren't given here. A pair of members is compared in the methods that have both. The methods disagree on it if two put it in opposite orders, each by more than any stated margin, and it's otherwise too close to tell if one is within that margin. Signs are counted likewise. A percentage is null where the mean size is within the margin. Agreement between methods doesn't show that they're right.", "quantities": [{"quantity": "the least kick that takes it off, in eV", "methods_and_checks": ["Molecular dynamics in r²SCAN in VASP, on few k-points, with each threshold found to within 3%. Where surfaces are compared, each has one site, chosen for its few bonds to the host, and beside a foreign atom if any is. It needn't be the easiest site. A group's atoms all get the same velocity, and the threshold for a recoil of just one of them could be quite different. A sample was searched again in other functionals. Three thresholds in r²SCAN were checked against electron-beam damage. A threshold's largest part is the energy to free an atom, which was checked by 24 elements' cohesive energies, without zero-point or spin–orbit terms. In r²SCAN those are a mean of 0.36 eV (6%) off, and the differences between elements 0.51 eV (25%), of which 94% have the right sign. The three thresholds meet the marks that were set beforehand, but those differences miss theirs, of 20%, so a comparison between elemental solids is rough."], "members": [{"member": "F from atom 57, with 1 bond to Si", "note": "F₃Si leaves. Its own record lists doubts.", "r²SCAN": 4.79}, {"member": "H from atom 75, with 1 bond to Si", "r²SCAN": 3.78, "PBEsol": 3.77, "RPBE": 3.58}, {"member": "Si from atom 52, with 4 bonds to F and Si", "note": "The search stopped early, as it reached its limit of trials. The threshold lies between 5.419 and 5.777 eV. Its own record lists doubts."}, {"member": "SiF₃ from atom 52, with 1 bond to Si", "r²SCAN": 5.32}, {"member": "Si₂HF₃ from atom 48, with 2 bonds to Si", "note": "A weaker kick tears the group apart, so this doesn't show how strongly its leading atom is held. Its own record lists doubts.", "r²SCAN": 15.5}]}, {"quantity": "the frozen removal energy, in eV", "methods_and_checks": ["In VASP, on few k-points. The energy to take the kicked atoms far away with every atom frozen, theirs and the slab's, as single points on the r²SCAN structure. The slab and the free atoms are each neutral, and each the lowest that a few starting spins led to. The other methods start from r²SCAN's electronic states, and only rVV10 has long-range dispersion. Nothing relaxes, so it's more than a desorption energy. It can't be measured."], "members": [{"member": "F from atom 57, with 1 bond to Si", "note": "Its own record lists doubts.", "r²SCAN": 6.76, "r²SCAN+rVV10": 6.8, "PBEsol": 7.07, "RPBE": 6.44, "HSE06": 6.62}, {"member": "H from atom 75, with 1 bond to Si", "r²SCAN": 3.63, "r²SCAN+rVV10": 3.65, "PBEsol": 3.65, "RPBE": 3.48, "HSE06": 3.62}, {"member": "Si from atom 52, with 4 bonds to F and Si", "note": "Its own record lists doubts.", "r²SCAN": 17.95, "r²SCAN+rVV10": 18.07, "PBEsol": 17.79, "RPBE": 16.24, "HSE06": 18.09}, {"member": "SiF₃ from atom 52, with 1 bond to Si", "r²SCAN": 3.25, "r²SCAN+rVV10": 3.43, "PBEsol": 3.33, "RPBE": 2.88, "HSE06": 3.23}, {"member": "Si₂HF₃ from atom 48, with 2 bonds to Si", "note": "Its own record lists doubts.", "r²SCAN": 5.04, "r²SCAN+rVV10": 5.38, "PBEsol": 4.98, "RPBE": 4.09, "HSE06": 4.91}], "agreement": {"margin": 0.1, "all methods": {"on_each_member's_sign": {"agree": 5, "disagree": 0}, "on_each_pair's_order": {"agree": 10, "disagree": 0}}, "r²SCAN+rVV10 against r²SCAN": {"on_each_member's_sign": {"agree": 5, "disagree": 0}, "on_each_pair's_order": {"agree": 10, "disagree": 0}, "mean_difference": 0.14, "mean_absolute_difference_as_percent_of_the_mean_size": 1.9, "mean_absolute_difference_in_changes_between_members_as_percent_of_their_mean_size": 2.4}, "PBEsol against r²SCAN": {"on_each_member's_sign": {"agree": 5, "disagree": 0}, "on_each_pair's_order": {"agree": 10, "disagree": 0}, "mean_difference": 0.038, "mean_absolute_difference_as_percent_of_the_mean_size": 1.7, "mean_absolute_difference_in_changes_between_members_as_percent_of_their_mean_size": 3.3}, "RPBE against r²SCAN": {"on_each_member's_sign": {"agree": 5, "disagree": 0}, "on_each_pair's_order": {"agree": 10, "disagree": 0}, "mean_difference": -0.7, "mean_absolute_difference_as_percent_of_the_mean_size": 9.6, "mean_absolute_difference_in_changes_between_members_as_percent_of_their_mean_size": 11.5}, "HSE06 against r²SCAN": {"on_each_member's_sign": {"agree": 5, "disagree": 0}, "on_each_pair's_order": {"agree": 10, "disagree": 0}, "mean_difference": -0.032, "mean_absolute_difference_as_percent_of_the_mean_size": 1.2, "mean_absolute_difference_in_changes_between_members_as_percent_of_their_mean_size": 2.1}}}]}